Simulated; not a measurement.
{"molecule": "In(allyl)", "what": "The cross section and rate for the ionisation of (allyl)indium by electrons, with its polarisability, in the gas", "formula": "C3H5In", "ligands": {"allyl": "allyl"}, "about": "Each species is calculated as one molecule in vacuum, in its lowest form found. Molecules are chosen to fill series, and some have never been made.", "series": ["The ions of M(allyl), in the gas", "The ions of InX, in the gas", "The ions of In(allyl)ₙ, in the gas", "The ions of In(allyl)Meₙ, in the gas"], "method": {"structure": "The lowest form found of the neutral, a singlet, from starts that the learned potential OrbMol-v2 proposed. It was relaxed in ωB97X-D3(BJ), in PySCF.", "cross_section": "The binary-encounter-Bethe (BEB) model of Kim and Rudd (Phys. Rev. A 50, 3954), a formula with no fitted constant, on the binding and kinetic energies of Hartree–Fock orbitals from PySCF 2.15.1. Those are in def2-TZVP. The level with the largest share (100%) of the orbital that ωB97X-D3(BJ)'s ion lacks is moved to ωB97M-V's vertical ionisation energy, as is any that lies above that, and the others keep Hartree–Fock's energies, which are often too deep. The rates depend strongly on those levels, so they're rougher than the peak. It's the total over all the ions that a collision gives, but leaves out excitation followed by autoionisation. Orbitals of like energies are listed together. Atoms beyond Ne have that basis uncontracted, and SBKJC core potentials, after Huo and Kim (Chem. Phys. Lett. 319, 576). Ionisation from those cores is left out.", "on_G₀W₀'s_levels": "The same sum, on ωB97X-D3(BJ)'s orbitals in that basis, with their binding energies from PySCF's G₀W₀ (density-fitted, by analytic continuation), and with no level moved. Each estimates a band of the photoelectron spectrum, without spin–orbit coupling, though beyond about 20 eV a real band often breaks up into satellites. Levels that DFT puts deeper than 40 eV only keep DFT's energies, and are marked so. A level's make-up is Löwdin's, in the free atoms' orbitals.", "dipole_and_polarisability": "ωB97M-V without its VV10 term, in PySCF, with all electrons in x2c-TZVPPall and diffuse functions. The polarisability is the electronic part alone, from the dipole in small static fields."}, "checks_against_measurements": ["On 13 measured peak cross sections of main-group molecules (etchants, CO2 and halides of Si, Ga, Ge and Sn), BEB on Hartree–Fock's levels is off by a mean of 1.54 Å² (20.6%), and it misses the limits that were set beforehand (20% in values, 50% in their differences, and 85% of those with the right sign). Its mean signed error is -9.8%, and its largest is 3.71 Å². Its differences between related molecules are 38% off, and 10 of the 11 that are clearly not zero have the right sign. On those 13, BEB on G₀W₀'s levels is off by 22.7%, and misses the limits too. On 7 more (alcohols, oxides of nitrogen and C2H2), which are too few to judge, the two are off by 12.5% and 20.6%, or 16.1% and 19.5% with a rough value for SiMe4.", "The rates, and the cross sections away from the peak, aren't checked.", "On 240 measured photoelectron bands up to 20 eV, of 50 small closed-shell molecules with no metal (matched in order), G₀W₀ is off by a mean of 0.24 eV (1.6%) and at most 1.0 eV, which passes the limit of 3% that was set beforehand. On 58 measured first bands of closed shells, many with heavy atoms, G₀W₀ is off by a mean of 0.15 eV (1.3%) and at most 0.5 eV, which passes the limit of 3% that was set beforehand. Radicals' aren't checked.", "On 16 measured polarisabilities (of hydrides, halides, three metallocenes and OsO4), ωB97M-V is off by a mean of 0.31 Å³ (3.6%), which passes the limit of 6% that was set beforehand, as do its trends. It had no case like this one, so this counts as unchecked."], "doubts": ["Some of these results are doubtful; see the notes after them."], "vertical_ionisation_energy_eV": {"ωB97M-V": 7.46, "PBE0-D3(BJ)": 7.42, "r²SCAN-D4": 7.4, "B2GP-PLYP-D3(BJ)": 7.47, "CCSD(T)": 7.49}, "Hartree–Fock_orbitals_[binding_eV,kinetic_eV,electrons]": [[7.6, 26.1, 2, "moved to the ionisation energy"], [8.3, 20.2, 2], [13.4, 24.9, 2], [13.9, 27.7, 2], [14.4, 31.9, 2], [16.0, 31.8, 2], [17.6, 27.7, 2], [20.6, 32.3, 2], [24.7, 42.2, 2], [27.2, 120.9, 10], [29.5, 43.1, 2], [96.7, 89.5, 6], [144.0, 59.8, 2], [305.5, 435.9, 6]], "BEB_cross_section_Å²": {"8 eV": 0.16, "10 eV": 1.23, "12 eV": 2.28, "15 eV": 3.72, "20 eV": 6.18, "30 eV": 9.43, "50 eV": 12.0, "70 eV": 12.4, "100 eV": 11.9, "200 eV": 9.38, "500 eV": 5.57, "1000 eV": 3.41}, "its_peak": {"eV": 68, "Å²": 12.4}, "BEB_rate_coefficient_for_Maxwellian_electrons_m³_per_s": {"kT = 2 eV": {"value": 1.2e-15, "with_the_methods'_highest_and_lowest_ionisation_energies": [1.2e-15, 1.3e-15]}, "kT = 3 eV": {"value": 6.2e-15, "with_the_methods'_highest_and_lowest_ionisation_energies": [6.2e-15, 6.3e-15]}, "kT = 5 eV": {"value": 2.7e-14, "with_the_methods'_highest_and_lowest_ionisation_energies": [2.7e-14, 2.8e-14]}, "kT = 10 eV": {"value": 1.1e-13, "with_the_methods'_highest_and_lowest_ionisation_energies": [1.1e-13, 1.1e-13]}}, "on_G₀W₀'s_levels": {"G₀W₀_levels_[binding_eV,kinetic_eV,electrons,make-up]": [[7.5, 27.7, 2, "82% C 2p"], [8.8, 23.4, 2, "61% In 5s, 26% C 2p"], [12.5, 30.3, 2, "52% C 2p, 40% H 1s"], [12.7, 23.6, 2, "67% C 2p, 25% In 5s"], [13.1, 33.0, 2, "66% C 2p, 32% H 1s"], [14.5, 31.9, 2, "70% C 2p, 25% H 1s"], [15.9, 28.3, 2, "64% C 2p, 27% H 1s"], [18.3, 32.9, 2, "37% C 2p, 33% H 1s"], [21.3, 45.4, 2, "44% C 2s, 24% C 2p"], [23.8, 119.1, 10, "97% In 4d"], [25.0, 42.9, 2, "62% C 2s"], [84.5, 89.9, 6, "100% In 4p", "DFT's"], [127.6, 60.5, 2, "100% In 4s", "DFT's"], [279.3, 435.4, 6, "99% C 1s", "DFT's"]], "BEB_cross_section_Å²": {"8 eV": 0.142, "10 eV": 0.977, "12 eV": 1.92, "15 eV": 3.59, "20 eV": 6.36, "30 eV": 10.1, "50 eV": 13.0, "70 eV": 13.4, "100 eV": 12.9, "200 eV": 10.2, "500 eV": 6.05, "1000 eV": 3.7}, "its_peak": {"eV": 68, "Å²": 13.4}, "BEB_rate_coefficient_for_Maxwellian_electrons_m³_per_s": {"kT = 2 eV": 1.1e-15, "kT = 3 eV": 5.7e-15, "kT = 5 eV": 2.7e-14, "kT = 10 eV": 1.1e-13}, "agreement": "Its first level, at 7.50 eV, is 1% above ωB97M-V's vertical ionisation energy without its spin–orbit shift. Its peak is 8% above that on Hartree–Fock's levels, and its rate at kT = 3 eV is 8% below theirs."}, "in_ωB97M-V": {"dipole_moment_D": 0.77, "mean_polarisability_Å³": 13.0}, "atoms_in_ωB97X-D3(BJ)_Å": "In 0.000 0.000 0.000; C -0.212 -0.838 -2.386; C 0.047 -1.971 -1.609; C -0.695 -2.389 -0.500; H 0.458 -0.569 -3.193; H -1.231 -0.466 -2.473; H 1.037 -2.415 -1.720; H -0.378 -3.253 0.071; H -1.753 -2.141 -0.435", "notes_on_the_results": {"doubts": ["In(allyl) keeps 1 imaginary mode, of up to 70i cm⁻¹, which pushing the atoms that way didn't remove."]}, "run_times": ["ωB97X-D3(BJ) relaxations of a neutral species, with its vibrations, and its single points in four functionals and with spin–orbit coupling, and its ions at that structure, its Hartree–Fock orbitals and its dipole in small fields, in PySCF (9 atoms): 500 s on 4 vCPUs (AMD EPYC).", "ωB97X-D3(BJ) single points of a neutral and its cation, with the neutral's Hartree–Fock orbitals and G0W0 levels, in PySCF (9 atoms): 39 s on 4 vCPUs (AMD EPYC)."]}